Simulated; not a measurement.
{"formula": "GeNb2O6", "space_group": "C2/c", "property": "electric field gradients and quadrupole couplings", "method": {"name": "r²SCAN", "program": "dft", "known_error": "In our tests on 74 crystals, 83 quadrupole couplings of various elements lay typically 10% from the measured ones, and within 25% four times in five, though small ones can be far off."}, "notes": ["The gradients are for atoms at rest. Vzz is the tensor's principal value of largest size. A coupling is the size of eQVzz/h, for the isotope's tabulated quadrupole moment Q (Stone, IAEA, INDC(NDS)-0833, 2021). A site's number counts its element's sites in the structure's order.", "The remaining notes are on the crystal's structure and ground state.", "The gap in r²SCAN is typically 20 to 30% too narrow, by our tests."], "caution": "Some of these results are doubtful; see the notes after them.", "values": {"sites": {"Ge": {"Vzz_1e21_V_per_m2": -16.6, "asymmetry": 0.86, "isotope": "73Ge", "quadrupole_coupling_size_MHz": 78.6, "highest_NQR_line_MHz": 12.3}, "Nb": {"Vzz_1e21_V_per_m2": 5.64, "asymmetry": 0.18, "Vzz_axis": "at 58° to its shortest bond (to O)", "isotope": "93Nb", "quadrupole_coupling_size_MHz": 43.7, "highest_NQR_line_MHz": 7.26}, "O1": {"Vzz_1e21_V_per_m2": 5.35, "asymmetry": 0.7, "isotope": "17O", "quadrupole_coupling_size_MHz": 3.31, "highest_NQR_line_MHz": 0.921}, "O2": {"Vzz_1e21_V_per_m2": 1.2, "asymmetry": 0.22, "isotope": "17O", "quadrupole_coupling_size_MHz": 0.74, "highest_NQR_line_MHz": 0.22}, "O3": {"Vzz_1e21_V_per_m2": -3.34, "asymmetry": 0.51, "isotope": "17O", "quadrupole_coupling_size_MHz": 2.07, "highest_NQR_line_MHz": 0.593}}}, "structure": {"cell": {"a": 16.8, "b": 4.887, "c": 5.552, "beta": 90.51}, "sites": [["Ge", "4e", 0, 0.1832, 0.25], ["Nb", "8f", 0.1682, 0.2432, 0.6785], ["O", "8f", 0.0685, 0.0801, 0.6006], ["O", "8f", 0.142, 0.4567, 0.9356], ["O", "8f", 0.2183, 0.0633, 0.3496]], "relaxed_in": "r²SCAN", "starting_structure": "a calculated one from the Open Quantum Materials Database"}, "ground_state": {"method": "r²SCAN", "program": "dft", "energy_above_hull_meV_per_atom": 23, "magnetic_order": "none"}, "notes_on_the_results": {"notes": ["By Löwdin's projections, Nb's d orbitals hold 3.00 electrons, and dxy + dx²−y² − (dxz + dyz)/2 − dz² is +0.07, with z along the axis of Vzz. These counts move charge from anions to cations, so they compare only between sites with like neighbours, and to about 0.03 electron. A positive imbalance makes Vzz more positive, but uneven p orbitals, which aren't counted, often outweigh it.", "Where the asymmetry is near 1, Vzz's sign and axis say little.", "The remaining notes are on the crystal's structure and ground state.", "Another structure of this formula, one built by analogy with a form of SnNb₂O₆, in space group Cc, lies 6 meV per atom below the crystal."]}, "run_times": {"this_property": ["r²SCAN single point with electric field gradients (18 atoms, 192 k-points): 7 s on 16 vCPUs (AMD EPYC).", "r²SCAN single point (18 atoms, 192 k-points): 8 s on 16 vCPUs (AMD EPYC).", "Together these used 4.0 vCPU-minutes."]}}